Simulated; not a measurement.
{"formula": "RbIrSbO6", "space_group": "P312", "property": "relaxed structure and formation energy", "method": {"name": "r²SCAN", "program": "dft", "known_error": "On oxides and halides in our tests, it missed measured formation enthalpies by 0.07 eV per atom and volumes by 1% on average. Its competing phases and elements may have used any of our builds. Put on one zero, their energies agreed within 0.13 meV per atom in nine of ten, but about one magnetic run in fifty ended in another state."}, "notes": ["A learned potential took the relaxation's first steps, and DFT finished it. No distortion of lower symmetry was looked for, except any that an order of spins or orbitals brings, so the crystal may be unstable against one.", "The values with spin–orbit coupling rest on a further run, with no atom moved and the spins started along c. All the others leave it out.", "The hull is built from a list of measured and predicted phases of these elements, in the same method. Most of those were relaxed by a learned potential and then loosely by DFT, which in a few left the potential's cell as it was.", "In our tests the cohesive energies of 22 transition metals missed by 0.4 eV per atom on average, and a compound carries its elements' errors in proportion.", "The formation energy is relative to bcc Rb, fcc Ir, rhombohedral Sb and O₂ molecules.", "Our list of phases has no other structure of this formula, so none was compared.", "Its gap is called direct or indirect in the zone of the magnetic cell, which is twice as large as the crystal's primitive cell and folds its bands.", "The magnetic orders were compared without spin–orbit coupling, which is strong on Ir, and can change which is lowest.", "r²SCAN can choose the wrong magnetic order, or give one to a crystal that really has none."], "caution": "Some of these results are doubtful; see the notes after them.", "structure": {"cell": {"a": 5.254, "c": 6.354}, "sites": [["Rb", "1a", 0, 0, 0], ["Ir", "1d", "1/3", "2/3", 0.5], ["Sb", "1f", "2/3", "1/3", 0.5], ["O", "6l", 0.0101, 0.385, 0.3292]], "relaxed_in": "r²SCAN", "before_relaxation": {"source": "a calculated one from the Alexandria database", "space_group": "P312", "cell": {"a": 5.341, "c": 6.401}, "sites": [["Rb", "1a", 0, 0, 0], ["Ir", "1d", "1/3", "2/3", 0.5], ["Sb", "1f", "2/3", "1/3", 0.5], ["O", "6l", 0.0107, 0.391, 0.3262]]}}, "values": {"formation_energy_eV_per_atom": -1.244, "energy_above_hull_meV_per_atom": 59, "cohesive_energy_eV_per_atom": 4.3, "band_gap_eV": 0.54, "gap_is_direct": false, "least_direct_gap_eV": 0.59, "density_g_per_cm3": 5.42, "volume_Å3_per_atom": 16.88, "magnetic_order": "antiferromagnetic", "net_moment_μB_per_formula_unit": 0.0, "formation_energy_with_spin_orbit_eV_per_atom": -1.249, "band_gap_with_spin_orbit_eV": 0.5, "dimensions_of_bonding": 3, "is_polar": false, "nearest_neighbours_Å": {"Ir–O": 1.93, "Sb–O": 2.0, "Rb–O": 2.89}, "neighbours": {"Rb": "6 O at 2.89 Å", "Ir": "6 O at 1.93 Å [IrO₆ octahedron, angles 81 to 97°]", "Sb": "6 O at 2.00 Å [SbO₆ octahedron, angles 78 to 97°]", "O": "1 Ir at 1.93 Å, 1 Sb at 2.00 Å (Ir–O–Sb 101°) and 1 Rb at 2.89 Å"}, "shortest_distances_of_other_pairs_Å": {"Ir–Sb": 3.03}, "lowest_mixture_of_other_formulas": [{"formula": "RbIr2O6", "space_group": "Fd-3m", "share_of_atoms": 0.5, "formation_energy_eV_per_atom": -1.016, "structure_is_from": "OQMD"}, {"formula": "Rb2Sb4O11", "space_group": "C2/m", "share_of_atoms": 0.472, "formation_energy_eV_per_atom": -1.681, "structure_is_from": "the Materials Project"}, {"formula": "O2", "space_group": "C2/m", "share_of_atoms": 0.028, "formation_energy_eV_per_atom": -0.028, "structure_is_from": "the Materials Project"}], "energy_above_that_mixture_meV_per_atom": 59}, "notes_on_the_results": {"notes": ["Through its 6 O, Ir shares edges with 3 Sb. Through its 6 O, Sb shares edges with 3 Ir. That count leaves out Rb.", "The magnetic order is undecided, since the states that were compared may fill their orbitals differently.", "Without a U, the gap in r²SCAN of a compound with moments on an open d shell can be several times too narrow."]}, "run_times": {"relaxation_and_ground_state": ["The learned potential PET-MAD, first guess at the structure, which DFT may not use (9 atoms): 12 s on 4 vCPUs (AMD EPYC).", "r²SCAN single point, 4 runs: from 10 s (9 atoms, 81 k-points, spin-polarised) to 17 s (18 atoms, 96 k-points, spin-polarised, light settings) on 4 vCPUs (Intel Xeon), summing to 55 s.", "r²SCAN single point, 5 runs (spin-polarised): from 9 s (9 atoms, 648 k-points) to 40 s (18 atoms, 120 k-points) on 16 vCPUs, summing to 1.8 min.", "r²SCAN relaxation, 2 runs (spin-polarised): 27 s (9 atoms, 294 k-points, 6 steps) and 37 s (18 atoms, 72 k-points, 5 steps) on 16 vCPUs (Intel Xeon).", "r²SCAN single point with band energies, 4 runs (18 atoms, spin-polarised): from 16 s (36 k-points, bands at 13 k-points) to 84 s (120 k-points, bands at 161 k-points) on 16 vCPUs (Intel Xeon), summing to 2.7 min.", "r²SCAN+SOC single point with band energies (18 atoms, 36 k-points, bands at 13 k-points): 39 s on 16 vCPUs (Intel Xeon).", "Together these used 1.7 vCPU-hours."]}}